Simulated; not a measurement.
{"material": "amorphous Sc₀.₆Ge₀.₄O₁.₂₄N₀.₃₁ on 4H-SiC", "family": "amorphous insulators on GaN and silicon carbide", "design": {"channel": "4H-SiC", "host": "Sc", "guest": "Ge", "share": 0.4, "nitrogen": 0.2}, "what": "band alignment of amorphous Sc₀.₆Ge₀.₄O₁.₂₄N₀.₃₁ on 4H-SiC(0001)", "method": "The line-up is the mean of 10 stacks in r²SCAN, and the insulator's edges are the median of 6 vibrating cells in dielectric-dependent PBE0. All were quenched with the learned potential PET-MAD. The channel's edges are HSE06's, with spin–orbit coupling. The code is our DFT code, but for the channel's lattice and spin–orbit shift and the permittivity, which are VASP's. The interfaces are abrupt, with no interlayer. A stack has a gap if r²SCAN gives it over 0.3 eV at its one k-point. The others are averaged in, and the barriers are unsound if they are the majority. The optical permittivity is from r²SCAN in VASP.", "check_against_measurements": {"summary": "Barriers for holes were compared with 18 photoemission values from three groups, mostly of simple oxides on GaN. A change of insulator within one group's values was 0.63 eV off, against 1.03 eV for predicting no change, but among the metal oxides alone it was hardly better than predicting no change. Barriers for electrons failed the same check (1.6 eV off, no better than no change), and oxynitrides, the interface's own dipole and the other properties are unchecked.", "properties": {"barrier for holes": {"bar": "missed, with an error in a change of 0.63 eV, where 0.5 was allowed and predicting no change gives 1.03", "least_change_taken_as_resolved": "0.65 eV"}}, "failed": {"barrier for electrons": "an error in a change of 1.63 eV, against a bar of 0.50 and 1.60 for predicting no change"}}, "known_limit": "Against 12 measured cases on GaN and SiC, ten of this method's conduction edges were within about 0.8 eV, as often high as low. MgO's was about 3 eV too low, and that of an oxide of Al and Ti 1.5 eV too high. So a change in the barrier for electrons between insulators was no better than predicting none.", "caveats": ["By our own rule, a cell is partly crystallised if its cations' strongest Bragg peak is over half a perfect crystal's. Glassy ones have 0.15 to 0.4 of it, and some lie between.", "The hybrid's gaps of these glasses can miss those of real films by about 2 eV either way. Silica's is 9.9 eV against a measured 8.9 (Afanas'ev and Stesmans, 2000), and MgO's barriers on GaN are 2.3 eV for holes and 0.1 for electrons, against a measured 1.2 and 2.8 (Supardan and colleagues, 2019)."], "percent_of_stacks_with_a_gap": 70.0, "channel_gap_ev": 3.137, "values": {"electron_barrier_ev": 0.16, "hole_barrier_ev": 1.425, "insulator_gap_ev": 4.722, "density_g_cm3": 3.868, "optical_permittivity": 3.96}, "standard_errors_of_sampling": {"electron_barrier_ev": 0.187, "hole_barrier_ev": 0.22, "insulator_gap_ev": 0.154, "density_g_cm3": 0.065, "optical_permittivity": 0.066}, "partly_crystallised_but_counted_with_the_rest": {"stacks": "0 of 10", "cells_of_the_glass": "0 of 6"}, "definitions": "The barrier for holes is the channel's valence edge less the insulator's, and that for electrons is the insulator's conduction edge less the channel's. By our own rule, the glass's valence edge passes over one filled level for every 20 anions, which in oxides usually puts it 0.2 to 0.7 eV under the highest, and with nitrogen can put it further. Its conduction edge passes over up to as many empty levels that are spread over fewer than ten atoms.", "run_times": ["r²SCAN and HSE06 on the channel's crystal in our DFT code (8 atoms): 8 s on 16 vCPUs (Intel Xeon).", "melt, quench and vibrations of the glass with PET-MAD, 6 runs (114 atoms): 2,421 to 2,830 s each on 4 vCPUs (AMD EPYC).", "r²SCAN relaxation of the glass in our DFT code, 6 runs (114 atoms): 245 to 804 s each on 16 vCPUs (AMD EPYC, Intel Xeon).", "levels of the glass in our DFT code, once with HSE06 and twice with dielectric-dependent PBE0, 6 runs (114 atoms): 308 to 1,534 s each on 16 vCPUs (AMD EPYC, Intel Xeon).", "melt and quench of the insulator on the channel with PET-MAD, 10 runs (286 atoms): 560 to 1,545 s each on 16 vCPUs (AMD EPYC, Intel Xeon).", "r²SCAN relaxation of the stack in our DFT code, 10 runs (382 atoms): 212 to 466 s each on 16 vCPUs (AMD EPYC, Intel Xeon)."]}